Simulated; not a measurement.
{"formula": "CrMoTe4", "space_group": "P1", "property": "orbital make-up of the electronic states", "method": {"name": "r²SCAN+rVV10, with Löwdin's projections of the states", "program": "our DFT code", "known_error": "In our tests on 61 crystals, our DFT code and VASP agreed within 0.05 eV on a centre and 1 point on a share nine times in ten, but another choice of orbitals often changes a share by 10 to 60% of itself, and typically moves a centre by 0.1 eV, or by 0.3 for an early metal's d and 0.7 for a metal's p."}, "notes": ["Our DFT code projects the states on free atoms' orbitals, made orthogonal by Löwdin's method, and our own script averages over energy, so counts and shares are approximate.", "A shell's centre is the mean energy of the middle 80% of its filled states, over all its element's atoms, and its marks are the means around their 10% and 90% points. Its count includes its share of the bonds, so a formally empty shell has one too.", "Energies are from the Fermi level, and states are counted down to −17 eV. A shell may have gaps between its marks, so its centre is a mean and needn't be a level. Weight in a distant band can pull a mark far out, and the centre too.", "Densities of states are of both spins, and are converged to about 5%, except beside narrow peaks and in dips. Those at the Fermi level are averaged over about 0.1 eV, so beside a steep edge they take in its tail.", "The rest of the states lies in shells that aren't named, such as most elements' outer s, or in no orbital, as between the atoms. Most metals' empty p shells aren't projected on, so their neighbours' counts and shares take in part of that weight.", "These states are calculated without spin–orbit coupling, which would split Te 5p.", "The remaining notes are on the crystal's structure and ground state.", "r²SCAN+rVV10 can give a metal moments that are too large, or that the real one lacks, and can choose the wrong order."], "caution": "The crystal's structure or ground state is in some doubt; see the notes after the results.", "values": {"filled_shells": {"Cr 3d": {"electrons_per_atom": 5.0, "centre_eV": -2.08, "lower_mark_eV": -4.4, "upper_mark_eV": -0.8}, "Mo 4d": {"electrons_per_atom": 5.3, "centre_eV": -2.45, "lower_mark_eV": -6.0, "upper_mark_eV": -0.5}, "Te 5s": {"electrons_per_atom": 1.8, "centre_eV": -11.28, "lower_mark_eV": -12.3, "upper_mark_eV": -7.7}, "Te 5p": {"electrons_per_atom": 4.2, "centre_eV": -2.94, "lower_mark_eV": -5.0, "upper_mark_eV": -0.9}}, "states_at_the_fermi_level_per_eV_per_atom": 0.36, "mean_states_per_eV_per_atom_in_ranges_from_the_fermi_level": {"−1.5 to 0 eV": 0.77, "−0.3 to 0 eV": 0.48, "0 to 0.3 eV": 0.33, "0 to 1.5 eV": 0.48}, "shares_at_the_fermi_level_percent": {"Te 5p": 54, "Mo 4d": 30, "Cr 3d": 11, "Te 5s": 2, "the rest": 3}, "states_at_the_fermi_level_per_eV_per_atom_of_its_element": {"Cr 3d": 0.24, "Mo 4d": 0.66, "Te 5s": 0.01, "Te 5p": 0.29}}, "structure": {"cell": {"a": 7.54, "b": 9.137, "c": 9.824, "alpha": 77.99, "beta": 83.17, "gamma": 71.49}, "sites": [["Cr", "1a", 0, 0, 0], ["Cr", "1a", 0.2376, 0.7572, 0.7592], ["Cr", "1a", 0.4896, 0.495, 0.5042], ["Cr", "1a", 0.7379, 0.2539, 0.2549], ["Mo", "1a", 0.1401, 0.8368, 0.4035], ["Mo", "1a", 0.3828, 0.587, 0.1732], ["Mo", "1a", 0.6155, 0.3683, 0.9328], ["Mo", "1a", 0.9162, 0.0606, 0.6452], ["Te", "1a", 0.0597, 0.1587, 0.3928], ["Te", "1a", 0.066, 0.6914, 0.0129], ["Te", "1a", 0.1603, 0.5328, 0.3994], ["Te", "1a", 0.2134, 0.0581, 0.7641], ["Te", "1a", 0.3101, 0.4509, 0.7595], ["Te", "1a", 0.3139, 0.9095, 0.1498], ["Te", "1a", 0.4063, 0.289, 0.1514], ["Te", "1a", 0.4641, 0.79, 0.5275], ["Te", "1a", 0.5506, 0.6773, 0.9055], ["Te", "1a", 0.5753, 0.1818, 0.5075], ["Te", "1a", 0.6759, 0.0649, 0.88], ["Te", "1a", 0.7087, 0.5525, 0.2739], ["Te", "1a", 0.7909, 0.3874, 0.6619], ["Te", "1a", 0.8161, 0.9441, 0.2495], ["Te", "1a", 0.9175, 0.7748, 0.6434], ["Te", "1a", 0.9588, 0.3025, 0.0224]], "relaxed_in": "r²SCAN+rVV10", "starting_structure": "a calculated one from the Alexandria database"}, "ground_state": {"method": "r²SCAN+rVV10", "program": "our DFT code", "energy_above_hull_meV_per_atom": 103, "magnetic_order": "ferrimagnetic"}, "notes_on_the_results": {"notes": ["Within 1.5 eV of the Fermi level the density of states, per eV and atom and averaged over about 0.1 eV, is highest (1.02) at −1.15 eV. Within 1.5 eV of the Fermi level it is lowest (0.32) at +0.20 eV.", "The remaining notes are on the crystal's structure and ground state.", "The crystal's relaxation began in space group Cm with 6 atoms in the primitive cell, and didn't keep that symmetry.", "Another structure of this formula, one built by analogy in space group P-6m2, lies 26 meV per atom below the crystal."]}, "run_times": {"this_property": ["Our DFT code, r²SCAN+rVV10 single point with density of states (24 atoms, 80 k-points, 504-point k-mesh for the density of states, spin-polarised): 40 min on 16 vCPUs (Intel Xeon)."]}}